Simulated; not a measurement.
{"formula": "NaTlSO4", "space_group": "P31c", "property": "Bader charges", "method": {"name": "r²SCAN, with Bader's analysis of the density", "program": "our DFT code", "known_error": "In our tests on over 100 crystals, our DFT code's and VASP's mean charges of an element differed by 0.01 e in the median, and by about 0.3 e at most, in perchlorates, where our DFT code's match a calculation with all the electrons."}, "notes": ["A Bader charge is not an oxidation state: in a salt it's usually smaller, and in an alloy it also counts how the atoms share the space.", "Our own script averages the atoms' charges, and gives any maximum of the density on a bond between two like atoms of a non-metal or metalloid to those atoms.", "The values leave out spin–orbit coupling.", "The remaining notes are on the crystal's structure and ground state.", "The gap in r²SCAN is typically 20 to 30% too narrow, by our tests.", "With spin–orbit coupling a gap in r²SCAN is usually too narrow, so it needn't be nearer the real one than the gap without."], "structure": {"cell": {"a": 5.42, "c": 9.541}, "sites": [["Na", "2b", "1/3", "2/3", 0], ["Tl", "2a", 0, 0, 0.2212], ["S", "2b", "1/3", "2/3", 0.3866], ["O", "2b", "1/3", "2/3", 0.2309], ["O", "6c", 0.0979, 0.3895, 0.4373]], "relaxed_in": "r²SCAN", "starting_structure": "a calculated one, made by putting other elements into a structure from the Materials Project or the Crystallography Open Database and relaxing it with the learned potential PET-OMat"}, "values": {"mean_charges_e": {"Na": 0.9, "Tl": 0.84, "S": 4.06, "O": -1.45}, "mean_basin_volumes_Å3": {"Na": 9.1, "Tl": 32.0, "S": 3.6, "O": 17.8}}, "ground_state": {"method": "r²SCAN", "program": "our DFT code", "energy_above_hull_meV_per_atom": 27, "magnetic_order": "none"}, "notes_on_the_results": {"notes": ["The basins leave out 5% of the cell, where the density is under 0.001 electrons per bohr³."]}, "run_times": {"this_property": ["Our DFT code, r²SCAN single point with Bader charges (14 atoms, 196 k-points): 17 s on 4 vCPUs (AMD EPYC)."]}}